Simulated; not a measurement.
{"formula": "Rb2MnHCl6", "space_group": "I4/mmm", "property": "relaxed structure and formation energy", "method": {"name": "r²SCAN+U+rVV10 (U = 1.7 eV on Mn)", "program": "dft", "known_error": "On oxides and halides with a U in our tests, it missed measured formation enthalpies by 0.03 eV per atom and volumes by 2% on average. Its competing phases and elements may have used any of our builds. Put on one zero, their energies agreed within 0.13 meV per atom in nine of ten, but about one magnetic run in fifty ended in another state."}, "notes": ["A learned potential took the relaxation's first steps, and DFT finished it. No distortion of lower symmetry was looked for, except any that an order of spins or orbitals brings, so the crystal may be unstable against one.", "The hull is built from a list of measured and predicted phases of these elements, in the same method. Most of those were relaxed by a learned potential and then loosely by DFT, which in a few left the potential's cell as it was.", "The energies of the metals with a U, and of O₂, F₂ and Cl₂, each have a shift that is fitted to measured formation enthalpies.", "A label such as Cl1 counts that element's sites, in the structure's order.", "The formation energy is relative to bcc Rb, Mn's fitted energy, H₂ molecules and Cl₂'s fitted energy.", "Our list of phases has no other structure of this formula, so none was compared.", "Its gap is called direct or indirect in the zone of the magnetic cell, which is twice as large as the crystal's primitive cell and folds its bands.", "In our tests on five chlorides and bromides, the gap in r²SCAN with a U was up to 1.5 eV too narrow.", "r²SCAN+U+rVV10 can choose the wrong magnetic order, or give one to a crystal that really has none."], "caution": "Some of these results are doubtful; see the notes after them.", "structure": {"cell": {"a": 7.52, "c": 8.665}, "sites": [["Rb", "4d", 0, 0.5, 0.25], ["Mn", "2a", 0, 0, 0], ["H", "2b", 0, 0, 0.5], ["Cl", "4e", 0, 0, 0.32], ["Cl", "8h", 0.2139, 0.2139, 0]], "relaxed_in": "r²SCAN+U+rVV10 (U = 1.7 eV on Mn)", "before_relaxation": {"source": "a calculated one from the Alexandria database", "space_group": "I4/mmm", "cell": {"a": 7.738, "c": 9.094}, "sites": [["Rb", "4d", 0, 0.5, 0.25], ["Mn", "2a", 0, 0, 0], ["H", "2b", 0, 0, 0.5], ["Cl", "4e", 0, 0, 0.3272], ["Cl", "8h", 0.2065, 0.2065, 0]]}}, "values": {"formation_energy_eV_per_atom": -1.558, "energy_above_hull_meV_per_atom": 28, "band_gap_eV": 1.43, "gap_is_direct": false, "least_direct_gap_eV": 1.54, "density_g_per_cm3": 2.98, "volume_Å3_per_atom": 24.5, "magnetic_order": "antiferromagnetic", "kind_of_order_is_decided_in_this_method": true, "net_moment_μB_per_formula_unit": 0.0, "dimensions_of_bonding": 3, "is_polar": false, "nearest_neighbours_Å": {"H–Cl": 1.56, "Mn–Cl": 2.28, "Rb–Cl": 3.45}, "neighbours": {"Rb": "12 Cl (8 at 3.45 and 4 at 3.81 Å) [distorted RbCl₁₂ cuboctahedron]", "Mn": "6 Cl (4 at 2.28 and 2 at 2.77 Å) [MnCl₆ octahedron, uneven bonds]", "H": "2 Cl at 1.56 Å (180° apart)", "Cl1": "1 H at 1.56 Å, 1 Mn at 2.77 Å and 4 Rb at 3.81 Å", "Cl2": "1 Mn at 2.28 Å and 4 Rb at 3.45 Å"}, "lowest_mixture_of_other_formulas": [{"formula": "Rb4Mn3Cl12", "space_group": "Cmmm", "share_of_atoms": 0.475, "formation_energy_eV_per_atom": -1.812, "structure_is_from": "our own calculations"}, {"formula": "RbH2Cl3", "space_group": "C2/c", "share_of_atoms": 0.3, "formation_energy_eV_per_atom": -1.162, "structure_is_by_analogy": true}, {"formula": "Rb2MnCl6", "space_group": "Fm-3m", "share_of_atoms": 0.225, "formation_energy_eV_per_atom": -1.671, "structure_is_from": "the Materials Project"}], "energy_above_that_mixture_meV_per_atom": 28}, "notes_on_the_results": {"notes": ["Occupations of the d shells' natural orbitals, out of 1 for each spin, with U = 1.7 eV on Mn: Mn, majority 1.00 × 3, 0.99, 0.63 and minority 0.28, 0.10, 0.07, 0.06 × 2.", "The electrons with a U may settle in several states, and this is the lowest that a search found in this cell."]}, "run_times": {"relaxation_and_ground_state": ["The learned potential PET-OMat, first guess at the structure, which DFT may not use (10 atoms): 8 s on 4 vCPUs (Intel Xeon).", "r²SCAN+U+rVV10 single point, 9 runs (spin-polarised): from 10 s (10 atoms, 45 k-points) to 38 s (10 atoms, 192 k-points) on 4 vCPUs (Intel Xeon), summing to 2.7 min.", "r²SCAN+U+rVV10 single point (20 atoms, 96 k-points, spin-polarised): 22 s on 16 vCPUs (Intel Xeon).", "r²SCAN+U+rVV10 search for the lowest filling of the orbitals, 2 runs (spin-polarised, light settings): 29 s (10 atoms, 2×2×2 k-mesh) and 32 s (20 atoms, 8 k-points) on 4 vCPUs (Intel Xeon).", "r²SCAN+U+rVV10 relaxation (10 atoms, 45 k-points, spin-polarised, 7 steps): 10 s on 16 vCPUs (Intel Xeon).", "r²SCAN+U+rVV10 single point with band energies, 2 runs (20 atoms, 96 k-points, spin-polarised): 28 s (bands at 17 k-points) and 29 s (bands at 34 k-points) on 16 vCPUs (Intel Xeon).", "Together these used 39 vCPU-minutes."]}}